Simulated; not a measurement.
{"formula": "K3Ag2CeCl9", "space_group": "P-3m1", "property": "electric field gradients and quadrupole couplings", "method": {"name": "r²SCAN+rVV10", "program": "dft", "known_error": "In our tests on 74 crystals, 83 quadrupole couplings of various elements lay typically 10% from the measured ones, and within 25% four times in five, though small ones can be far off."}, "notes": ["The gradients are for atoms at rest. Vzz is the tensor's principal value of largest size. A coupling is the size of eQVzz/h, for the isotope's tabulated quadrupole moment Q (Stone, IAEA, INDC(NDS)-0833, 2021). A site's number counts its element's sites in the structure's order.", "Spin–orbit coupling is left out, which can move the gradients at and beside Ce. In our tests it moved some heavy elements' by next to nothing, and Bi's in Bi₂Se₃ by over half.", "The remaining notes are on the crystal's structure and ground state.", "r²SCAN+rVV10 puts Cu's and Ag's filled d levels too high, so such a compound's gap is typically 1 to 2 eV too narrow, and can close."], "structure": {"cell": {"a": 7.368, "c": 9.367}, "sites": [["K", "1a", 0, 0, 0], ["K", "2d", "1/3", "2/3", 0.2482], ["Ag", "2d", "1/3", "2/3", 0.8403], ["Ce", "1b", 0, 0, 0.5], ["Cl", "3e", 0.5, 0, 0], ["Cl", "6i", 0.1652, 0.8348, 0.6682]], "relaxed_in": "r²SCAN+rVV10", "starting_structure": "a calculated one from the Alexandria database"}, "values": {"sites": {"K1": {"Vzz_1e21_V_per_m2": 0.74, "asymmetry": 0.0, "isotope": "39K", "quadrupole_coupling_size_MHz": 1.08, "highest_NQR_line_MHz": 0.542}, "K2": {"Vzz_1e21_V_per_m2": -0.49, "asymmetry": 0.0, "isotope": "39K", "quadrupole_coupling_size_MHz": 0.711, "highest_NQR_line_MHz": 0.355}, "Ag": {"Vzz_1e21_V_per_m2": 0.54, "asymmetry": 0.0}, "Ce": {"Vzz_1e21_V_per_m2": null}, "Cl1": {"Vzz_1e21_V_per_m2": 8.57, "asymmetry": 0.02, "Vzz_axis": "towards a neighbouring Ag", "isotope": "35Cl", "quadrupole_coupling_size_MHz": 16.9, "highest_NQR_line_MHz": 8.46}, "Cl2": {"Vzz_1e21_V_per_m2": 5.81, "asymmetry": 0.13, "Vzz_axis": "along its bonds to Ag and Ce", "isotope": "35Cl", "quadrupole_coupling_size_MHz": 11.5, "highest_NQR_line_MHz": 5.75}}}, "ground_state": {"method": "r²SCAN+rVV10", "program": "dft", "energy_above_hull_meV_per_atom": 64, "magnetic_order": "none"}, "notes_on_the_results": {"notes": ["In 10²¹ V/m², Vzz comes out as −3.8 (asymmetry 0.00) at Ce. That isn't given as a value, since the f shell may be partly filled, and this calculation can't be relied on for which of its orbitals are filled.", "By Löwdin's projections, Cl1's p orbital along the axis of Vzz holds 1.81 electrons, and the two across it 1.95 each on average; Cl2's p orbital along the axis of Vzz holds 1.73 electrons, and the two across it 1.87 each on average. These counts move charge from anions to cations, so they compare only between sites with like neighbours, and to about 0.03 electron. In our tests an imbalance of under 0.2 electron followed the gradient poorly."]}, "run_times": {"this_property": ["r²SCAN+rVV10 single point with electric field gradients (15 atoms, 100 k-points): 68 s on 4 vCPUs (Intel Xeon).", "r²SCAN+rVV10 single point (15 atoms, 100 k-points): 87 s on 4 vCPUs (Intel Xeon).", "Together these used 10 vCPU-minutes."]}}